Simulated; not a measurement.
{"formula": "RhPdPtSn", "space_group": "Pmmm", "property": "electric field gradients and quadrupole couplings", "method": {"name": "r²SCAN", "program": "our DFT code", "known_error": "These runs use's own PAW data, which differ from the ground state's."}, "notes": ["The gradients are for atoms at rest. Vzz is the tensor's principal value of largest size. A coupling is the size of eQVzz/h, for the isotope's tabulated quadrupole moment Q (Stone, IAEA, INDC(NDS)-0833, 2021).", "Spin–orbit coupling is left out, which can move the gradients at and beside Pt and Sn. In our tests it moved some heavy elements' by next to nothing, and Bi's in Bi₂Se₃ by over half.", "We haven't compared a gradient at Pt with measurement, so the known error doesn't cover it."], "caution": "Some of these results are doubtful; see the notes after them.", "structure": {"cell": {"a": 3.915, "b": 3.967, "c": 4.063}, "sites": [["Rh", "1a", 0, 0, 0], ["Pd", "1d", 0.5, 0, 0.5], ["Pt", "1g", 0, 0.5, 0.5], ["Sn", "1f", 0.5, 0.5, 0]], "relaxed_in": "r²SCAN", "starting_structure": "a calculated one from the Alexandria database"}, "values": {"sites": {"Rh": {"Vzz_1e21_V_per_m2": -5.24, "asymmetry": 0.07}, "Pd": {"Vzz_1e21_V_per_m2": -4.66, "asymmetry": 0.15, "isotope": "105Pd", "quadrupole_coupling_size_MHz": 74.4, "highest_NQR_line_MHz": 22.2}, "Pt": {"Vzz_1e21_V_per_m2": -13.9, "asymmetry": 0.13, "Vzz_axis": "along b"}, "Sn": {"Vzz_1e21_V_per_m2": 3.97, "asymmetry": 0.11}}}, "ground_state": {"method": "r²SCAN", "program": "our DFT code", "energy_above_hull_meV_per_atom": 39, "magnetic_order": "none"}, "notes_on_the_results": {"notes": ["By Löwdin's projections in our DFT code, Pt's d orbitals hold 9.02 electrons, and dxy + dx²−y² − (dxz + dyz)/2 − dz² is +0.01, with z along the axis of Vzz. These counts move charge from anions to cations, so they compare only between sites with like neighbours, and to about 0.03 electron. A positive imbalance makes Vzz more positive, but uneven p orbitals, which aren't counted, often outweigh it.", "The gradient at Pd and Pt is what is left of large parts that cancel. In our repeats of gradients over 0.3 × 10²¹ V/m² that passed our other checks, our DFT code's and VASP's sizes differed by over a quarter at 3 of 36 sites of Pd.", "At Rh, Pd and Sn, a coarser mesh of k-points may change the gradient by up to a quarter, or by 0.04 × 10²¹ V/m² where it is small."]}, "run_times": {"this_property": ["Our DFT code, r²SCAN single point with electric field gradients (4 atoms, 15,876 k-points): 3.1 min on 4 vCPUs (Intel Xeon).", "Our DFT code, r²SCAN single point with electric field gradients on a coarser k-mesh as a check (4 atoms, 6,300 k-points): 2.1 min on 4 vCPUs (Intel Xeon).", "Our DFT code, r²SCAN single point (4 atoms, 3,168 k-points): 39 s on 4 vCPUs (AMD EPYC).", "Together these used 23 vCPU-minutes."]}}